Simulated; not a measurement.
{"material": "AlN with Mg on 16.7% of the cation sites and Hf on 16.7% of the cation sites, as a (0001) film at 0% biaxial strain", "series": ["AlN with 8 Mg on cation sites and 8 X on cation sites, in a cell of 48 formula units, as a film at 0% strain: the element X changes", "AlN with n Mg on cation sites and n Hf on cation sites, in a cell of 48 formula units, as a film at 0% strain: the number n changes", "AlN with 8 X on cation sites and 8 Hf on cation sites, in a cell of 48 formula units, as a film at 0% strain: the element X changes", "AlN with 8 Mg on cation sites and 8 Hf on cation sites, in a cell of 48 formula units, as a film: the strain changes"], "method": "Plane-wave PAW DFT in our DFT code, with static nuclei, in a neutral periodic cell of 48 formula units, Al32Mg8Hf8N48. Structures were searched with the learned potential PET-MAD, which also proposed the steps, and relaxed on r²SCAN+rVV10's forces at the k-point (¼, ¼, ¼). Values in r²SCAN, PBEsol and LDA are each relaxed again in that functional, on its own lattice, and HSE06's are single points on the r²SCAN+rVV10 structures. Energies, gaps and charges are taken on four k-points that include Γ, after a search for lower electronic states, which also tries spin in the main method, and in the others if the gap is narrow. A gap is between the last filled and the first empty level there, a defect's included. The smooth cutoff is centred at 570 eV, or 510 eV in HSE06. The film is a bulk cell with no surfaces, whose plane is held at this strain from the same composition's stress-free wurtzite phase (positive is tensile). Its height is free. The cations are in one fixed quasi-random arrangement. Coordinations are Hoppe's effective ones, with their weighted bond lengths. The layered structure is the wurtzite's own cell, relaxed with each column's mean buckling held at zero, so it needn't be a minimum. Two cells' levels are lined up by the mean electrostatic potential at their N atoms. There is no vibrational, surface or interface energy.", "known_errors": ["The checks against measurements give mean differences, for r²SCAN+rVV10 unless another method is named. Our marks were set beforehand. A value's is in brackets, and changes between compositions or stresses have to be within 50% of their size, with 80% going the right way.", "The lattice constant a, against AlScN and GaScN films: 0.8% off on 13 values (mark 1%); the changes are 31% off; 9 of 9 go the right way. This met our marks.", "The ratio c/a, against AlScN, AlBN, GaScN and ZnMgO films: 0.9% off on 20 values (mark 1.5%); the changes are 33% off; 12 of 12 go the right way. This met our marks.", "The HSE06 gap, against AlScN, AlBN, AlYN and ZnMgO films: 12% off on 13 values (mark 10%); the changes are 39% off; 7 of 8 go the right way. This missed our marks.", "The dopant's share past which rock salt is lower than wurtzite, against where it first appears in films: 33% off on 4 values (mark 25%). This missed our marks. It's 49% against 35 to 40% in AlScN, 37% against 58% in ZnMgO, and 19% against 30% in AlCrN.", "Other dopants weren't checked, nor the effects of vacancies or strain.", "VASP's r²SCAN+rVV10 differs by 1% on 7 energies (of 339 meV per formula unit on average).", "In undoped crystals, on 33 energies (of 350 meV per formula unit on average), the differences from the RPA are 3% for r²SCAN+rVV10, 5% for r²SCAN, 9% for PBEsol, 6% for LDA and 4% for HSE06.", "A doped cell's stress-free phases are searched twice, the second time harder. So a lower form may remain.", "Another quasi-random arrangement of the dopants changed 36 energies between phases by 5% on average, and 27 meV per formula unit at most."], "energy_over_the_wurtzite_phase_meV_per_formula_unit": {"layered hexagonal (held flat)": {"r²SCAN+rVV10": 254.2, "r²SCAN": 262.9, "PBEsol": 222.2, "LDA": 220.5, "HSE06": 257.1, "methods_agree_on_the_sign": "yes"}}, "lowest_of_these": {"r²SCAN+rVV10": "wurtzite", "r²SCAN": "wurtzite", "PBEsol": "wurtzite", "LDA": "wurtzite", "HSE06": "wurtzite"}, "changes": {"from": "AlN with Mg on 16.7% of the cation sites and Hf on 16.7% of the cation sites, stress-free", "the layered hexagonal (held flat) phase's energy over the wurtzite phase's, in meV per formula unit": {"r²SCAN+rVV10": 162.5, "r²SCAN": 160.6, "PBEsol": 159.4, "LDA": 164.9, "HSE06": 165.3, "methods_agree_on_the_sign": "yes"}, "the wurtzite phase's gap, in eV": {"r²SCAN+rVV10": 0.0, "r²SCAN": 0.0, "PBEsol": 0.0, "LDA": 0.0, "HSE06": 0.0, "methods_agree_on_the_sign": "too close to tell"}, "the wurtzite phase's last filled and first empty levels, in eV": {"HSE06": [0.0, 0.0]}}, "phases": {"wurtzite": {"search": "PET-MAD relaxed 17 starts, of which 17 kept this phase, and r²SCAN+rVV10 refined 1.", "r²SCAN+rVV10": {"a_A": 3.236, "c_A": 5.032, "c_over_a": 1.555, "mean_u": 0.3898, "least_and_most_buckling_of_a_column_A": [0.35, 0.66], "volume_per_cation_site_A3": 22.82, "by_element": {"Al": {"coordination": 3.9, "bond_A": 1.902, "bader_charge_e": 2.49}, "Mg": {"coordination": 3.9, "bond_A": 2.06, "bader_charge_e": 1.7}, "Hf": {"coordination": 4.0, "bond_A": 2.042, "bader_charge_e": 2.32}, "N": {"coordination": 3.8, "bond_A": 1.94, "bader_charge_e": -2.33}}, "mean_stress_in_the_plane_GPa": 0.0}, "r²SCAN": {"a_A": 3.239, "c_A": 5.046}, "PBEsol": {"a_A": 3.244, "c_A": 5.033}, "LDA": {"a_A": 3.219, "c_A": 4.984}, "gap_eV": {"r²SCAN+rVV10": 2.66, "r²SCAN": 2.68, "PBEsol": 2.26, "LDA": 2.22, "HSE06": 3.47}}, "layered hexagonal (held flat)": {"r²SCAN+rVV10": {"a_A": 3.236, "c_A": 4.511, "c_over_a": 1.394, "mean_u": 0.5, "least_and_most_buckling_of_a_column_A": [0.0, 0.0], "volume_per_cation_site_A3": 20.45, "by_element": {"Al": {"coordination": 3.5, "bond_A": 1.85, "bader_charge_e": 2.52}, "Mg": {"coordination": 4.0, "bond_A": 1.997, "bader_charge_e": 1.7}, "Hf": {"coordination": 4.3, "bond_A": 2.029, "bader_charge_e": 2.31}, "N": {"coordination": 3.6, "bond_A": 1.894, "bader_charge_e": -2.35}}, "mean_stress_in_the_plane_GPa": -26.0}, "r²SCAN": {"a_A": 3.239, "c_A": 4.529}, "PBEsol": {"a_A": 3.244, "c_A": 4.5}, "LDA": {"a_A": 3.219, "c_A": 4.451}, "gap_eV": {"r²SCAN+rVV10": 1.23, "r²SCAN": 1.27, "PBEsol": 0.86, "LDA": 0.77, "HSE06": 1.93}, "last_filled_and_first_empty_levels'_shifts_from_the_wurtzite_phase_eV": {"HSE06": [0.85, -0.69]}}}, "r²SCAN+rVV10_structure_of_the_wurtzite_phase": {"cell_A": [[9.708, 0.0, 0.0], [0.0, 11.209, 0.0], [0.0, 0.0, 10.064]], "fractional_positions": {"Al": "0.9939 0.0088 0.9986; 0.1667 0.2414 0.0019; 0.0024 0.1608 0.2505; 0.9936 0.0061 0.5028; 0.1600 0.2493 0.5036; 0.9987 0.1692 0.7501; 0.1673 0.4092 0.7482; 0.9955 0.6736 0.2582; 0.1616 0.9299 0.2521; 0.9953 0.4965 0.5153; 0.9885 0.6683 0.7474; 0.1649 0.9312 0.7518; 0.3293 0.1661 0.2569; 0.5044 0.4041 0.2542; 0.5064 0.2447 0.5074; 0.3375 0.4935 0.0056; 0.5057 0.7533 0.9917; 0.5046 0.9273 0.2575; 0.5123 0.7572 0.5090; 0.4996 0.9143 0.7492; 0.8323 0.2398 0.9947; 0.6676 0.1573 0.2561; 0.6698 0.9975 0.5027; 0.8328 0.2435 0.5066; 0.6697 0.1612 0.7449; 0.8266 0.4107 0.7480; 0.6593 0.4996 0.9919; 0.8347 0.9244 0.2551; 0.6726 0.5001 0.5117; 0.8302 0.7559 0.5064; 0.6701 0.6683 0.7538; 0.8358 0.9225 0.7522", "Mg": "0.1653 0.4066 0.2482; 0.3388 0.0005 0.0006; 0.3383 0.0050 0.4932; 0.3318 0.1609 0.7393; 0.5034 0.4148 0.7447; 0.3418 0.6660 0.7579; 0.6689 0.9942 0.9959; 0.8263 0.7616 0.9948", "Hf": "0.9978 0.4952 0.9850; 0.1573 0.7617 0.9840; 0.1655 0.7586 0.5109; 0.5015 0.2475 0.9915; 0.3340 0.6710 0.2289; 0.3333 0.4926 0.4939; 0.8354 0.4088 0.2509; 0.6708 0.6694 0.2443", "N": "0.9970 0.0023 0.1915; 0.1628 0.2352 0.1895; 0.9955 0.1679 0.4402; 0.1486 0.4154 0.4510; 0.9989 0.0067 0.6895; 0.1509 0.2540 0.6889; 0.9993 0.1730 0.9409; 0.1790 0.4099 0.9442; 0.9960 0.5142 0.1895; 0.1510 0.7607 0.1968; 0.9920 0.6613 0.4504; 0.1478 0.9224 0.4382; 0.9962 0.4986 0.7082; 0.1531 0.7568 0.7147; 0.9910 0.6651 0.9328; 0.1545 0.9332 0.9395; 0.3340 0.0001 0.2153; 0.5041 0.2434 0.2011; 0.3322 0.1892 0.4437; 0.5203 0.4114 0.4432; 0.3327 0.9820 0.6934; 0.5146 0.2424 0.6907; 0.3256 0.1723 0.9451; 0.4975 0.4250 0.9498; 0.3471 0.4911 0.2013; 0.5056 0.7660 0.1860; 0.3446 0.6750 0.4394; 0.5174 0.9099 0.4415; 0.3201 0.4958 0.6894; 0.5149 0.7498 0.6917; 0.3368 0.6616 0.9779; 0.5001 0.9041 0.9339; 0.6695 0.9995 0.2042; 0.8335 0.2366 0.1881; 0.6712 0.1643 0.4443; 0.8341 0.4144 0.4543; 0.6700 0.9979 0.6909; 0.8339 0.2489 0.6929; 0.6771 0.1671 0.9322; 0.8179 0.4069 0.9442; 0.6607 0.4906 0.1871; 0.8425 0.7596 0.2047; 0.6710 0.6639 0.4479; 0.8360 0.9173 0.4463; 0.6810 0.5078 0.6947; 0.8323 0.7537 0.6941; 0.6588 0.6595 0.9471; 0.8480 0.9263 0.9340"}}, "run_times": ["one phase's search with PET-MAD, and its r²SCAN+rVV10 relaxations in our DFT code, 2 runs (96 atoms): 214 to 272 s each on 8 vCPUs (AMD EPYC).", "one phase's r²SCAN+rVV10 relaxations in our DFT code as a clamped film, with starts and steps from PET-MAD (96 atoms): 95 s on 8 vCPUs (AMD EPYC).", "one route's r²SCAN+rVV10 relaxations and elastic bands in our DFT code, with starts and steps from PET-MAD (96 atoms): 600 s on 8 vCPUs (AMD EPYC 9755).", "r²SCAN+rVV10 single points in our DFT code, with a search for lower electronic states and Bader charges (96 atoms): 663 s on 8 vCPUs (AMD EPYC 9755).", "the phases, bands and saddle relaxed again in r²SCAN, in our DFT code, with steps from PET-MAD (96 atoms): 522 s on 8 vCPUs (AMD EPYC 9755).", "r²SCAN single points in our DFT code, with a search for lower electronic states (96 atoms): 305 s on 8 vCPUs (AMD EPYC 9755).", "the phases, bands and saddle relaxed again in PBEsol, in our DFT code, with steps from PET-MAD (96 atoms): 391 s on 8 vCPUs (AMD EPYC 9755).", "PBEsol single points in our DFT code, with a search for lower electronic states (96 atoms): 57 s on 8 vCPUs (AMD EPYC 9755).", "the phases, bands and saddle relaxed again in LDA, in our DFT code, with steps from PET-MAD (96 atoms): 532 s on 8 vCPUs (AMD EPYC 9755).", "LDA single points in our DFT code, with a search for lower electronic states (96 atoms): 53 s on 8 vCPUs (AMD EPYC 9755).", "HSE06 single points in our DFT code, with a search for lower electronic states (96 atoms): 59 s on one H100."]}